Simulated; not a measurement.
{"formula": "Sr2MgZn3", "space_group": "Imm2", "property": "optical response and colour of a metal", "method": {"name": "r²SCAN", "program": "dft", "known_error": "In our tests on 21 metals, its reflectance near 633 nm missed the measured one by 4 percentage points in the median, but by 19 to 28 in copper, TiN and AuAl₂, and in an earlier test by 38 in VN."}, "notes": ["The spectrum is that of independent particles, without local fields or spin–orbit coupling. The free electrons' damping isn't calculated, but taken as 0.1 eV. The transitions between bands are smeared by 0.1 eV, and their lifetimes, which would smooth peaks and dips, are left out.", "A reflectance is a flat surface's at normal incidence, and the colour is that of its mirror reflection in daylight. They and ε are means over polarisations. The film is free-standing and has that mean ε, and the sunlight is AM1.5G. The sphere is far smaller than the wavelength, and a value for a range is a mean over photon energy. The dip is the lowest clear local minimum from 390 to 750 nm, and its place is only rough.", "The lowest plasmon is taken as the first energy at which ε₁ rises through zero with an ε₂ under 2, or under 5 if that zero is sharp. The strongest peak of energy loss can lie far higher. Over 8 eV ε₁ often grazes zero, so the plasmon can be many eV wide, and another zero could have counted. Its energy hasn't been tested against measurement."], "values": {"unscreened_plasma_energy_of_free_electrons_eV": 4.75, "least_unscreened_plasma_energy_over_polarisations_eV": 4.62, "polarisation_of_plasmon_and_onset": "none, as they are those of the mean ε", "lowest_plasmon_eV": 10.19, "interband_onset_eV": null, "reflectance_percent": {"450 nm": 62, "550 nm": 69, "633 nm": 72, "650 nm": 72}, "permittivity_at_633_nm": {"ε1": -10, "ε2": 7.8}, "dip_in_reflectance": {"wavelength_nm": 400, "reflectance_percent": 42}, "interband_ε2": {"0.5 eV": 80, "0.75 eV": 42, "1 eV": 25, "1.25 eV": 16, "1.5 eV": 9.1, "2 eV": 7.1, "3 eV": 3.8, "5 eV": 3.0}, "plasmonic_quality_−ε1/ε2_at_633_nm": 1.3, "colour_CIELAB": {"L*": 87, "a*": -3, "b*": 7, "C*": 8}, "sunlight_absorbed_by_an_opaque_piece_percent": 26, "daylight_through_a_10_nm_film_percent": 47, "width_of_hyperbolic_range_eV": 0.0, "absorption_of_a_small_sphere_in_water_um2_per_um3": {"400 to 700 nm": 44, "700 to 1350 nm": 4.9}, "mean_interband_ε2_from_800_to_2500_nm": 30}, "structure": {"cell": {"a": 4.358, "b": 4.616, "c": 16.338}, "sites": [["Sr", "2a", 0, 0, 0], ["Sr", "2b", 0, 0.5, 0.2681], ["Mg", "2a", 0, 0, 0.5947], ["Zn", "2a", 0, 0, 0.4228], ["Zn", "2b", 0, 0.5, 0.6852], ["Zn", "2b", 0, 0.5, 0.8428]], "relaxed_in": "r²SCAN", "starting_structure": "a calculated one from the Alexandria database"}, "ground_state": {"method": "r²SCAN", "program": "dft", "energy_above_hull_meV_per_atom": 48, "magnetic_order": "none"}, "notes_on_the_results": {"notes": ["The free electrons' plasma energy is 4.75 eV (4.8 along a, 4.8 along b and 4.6 along c). With the transitions between bands, the lowest plasmon lies at 10.19 eV, where the mean ε₁ rises through zero and ε₂, with the free electrons' part, is 0.36.", "Up to 8 eV, the mean ε₂ of the transitions between bands has a local peak of 5.1 at 3.2 eV. It is already over 1 at 0.3 eV, the lowest energy that is looked at, so no onset is given. A clear window, in which it stays under 1 just above the plasmon, is looked for only where the plasmon lies under 5 eV.", "At 633 nm, by axis, ε is −9.9 + 8.0i along a, −7.9 + 9.4i along b and −13 + 5.9i along c. Depending on the polarisation, it reflects 71% along a, 64% along b and 81% along c, a contrast of 17 points.", "Between 0.5 and 5 eV, a small sphere of it in water absorbs with its most prominent peak at 2.72 eV, where its cross-section for each volume is 97 μm² per μm³ and ε is −3.5 + 1.6i for the polarisation that absorbs most. By 5 eV that cross-section has risen further, to 118. The sphere's plasmon needs ε₁ near −3.5 and a small ε₂.", "From 2.99 eV to 3.13 eV, ε₁ is negative for one polarisation and positive for another. But to count as hyperbolic it has to be larger in size than ε₂ in both, and no such range is 0.05 eV wide. Within that stretch it comes nearest at 3.04 eV, where ε is −3.7 + 4.4i along a, −2.1 + 3.4i along b and 0.28 + 4.7i along c."]}, "run_times": {"this_property": ["r²SCAN single point with independent-particle optics (6 atoms, 392 k-points, 196-point k-mesh for the optics, 91 bands, k·p interpolation between the k-points): 80 s on 4 vCPUs (AMD EPYC)."]}}